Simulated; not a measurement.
{"material": "amorphous SiZrO₄ on 4H-SiC", "family": "amorphous insulators on GaN and silicon carbide", "design": {"channel": "4H-SiC", "host": "Zr", "guest": "Si", "share": 0.5, "nitrogen": 0}, "what": "one periodic stack of amorphous SiZrO₄ and 4H-SiC(0001), with two interfaces", "formula": "Zr17C120H24O80Si137", "method": "Quenched from the melt with the learned potential PET-MAD, and partly relaxed in r²SCAN with the channel's inner planes held. The barriers use this stack's line-up, HSE06 edges for the channel, and dielectric-dependent PBE0 edges for the vibrating glass. The channel is two mirrored halves, whose backs are capped with hydrogen and face each other across a gap.", "check_against_measurements": {"summary": "Barriers for holes were compared with 18 photoemission values from three groups, mostly of simple oxides on GaN. A change of insulator within one group's values was 0.63 eV off, against 1.03 eV for predicting no change, but among the metal oxides alone it was hardly better than predicting no change. Barriers for electrons failed the same check (1.6 eV off, no better than no change), and oxynitrides, the interface's own dipole and the other properties are unchecked.", "properties": {"barrier for holes": {"bar": "missed, with an error in a change of 0.63 eV, where 0.5 was allowed and predicting no change gives 1.03", "least_change_taken_as_resolved": "0.65 eV"}}, "failed": {"barrier for electrons": "an error in a change of 1.63 eV, against a bar of 0.50 and 1.60 for predicting no change"}}, "known_limit": "Against 12 measured cases on GaN and SiC, ten of this method's conduction edges were within about 0.8 eV, as often high as low. MgO's was about 3 eV too low, and that of an oxide of Al and Ti 1.5 eV too high. So a change in the barrier for electrons between insulators was no better than predicting none.", "caveats": ["By our own rule, a cell is partly crystallised if its cations' strongest Bragg peak is over half a perfect crystal's. Glassy ones have 0.15 to 0.4 of it, and some lie between.", "The hybrid's gaps of these glasses can miss those of real films by about 2 eV either way. Silica's is 9.9 eV against a measured 8.9 (Afanas'ev and Stesmans, 2000), and MgO's barriers on GaN are 2.3 eV for holes and 0.1 for electrons, against a measured 1.2 and 2.8 (Supardan and colleagues, 2019)."], "against_photoemission": "This very pair wasn't compared. In the check's SiO₂ on 4H-SiC, the insulator's conduction edge over the channel's valence edge is 0.13 eV above one group's measured value, and the barrier for holes is 0.88 eV above one group's measured value. This design may miss by another amount.", "quench_ps": 13.8, "partly_crystallised": false, "strongest_bragg_peak_of_the_cations": 0.275, "barriers_ev": {"electrons": 0.763, "holes": 3.408}, "r2scan_gap_at_one_k_point_ev": 2.022, "largest_force_left_ev_angstrom": 0.075, "structure_from_learned_potential": {"lattice_angstrom": [[9.228, 5.328, 0.0], [-9.228, 5.328, 0.0], [0.0, 0.0, 45.536]], "sites_fractional": [["Si", 0.0004, 0.5027, 0.6024], ["Si", 0.1647, 0.8362, 0.6015], ["Si", 0.9946, 0.0045, 0.6032], ["Si", 0.168, 0.338, 0.6017], ["Si", 0.333, 0.6665, 0.6012], ["Si", 0.3306, 0.1681, 0.6014], ["Si", 0.4995, 0.5018, 0.6014], ["Si", 0.6672, 0.8396, 0.6022], ["Si", 0.4904, 0.9958, 0.6042], ["Si", 0.6648, 0.3381, 0.6037], ["Si", 0.8337, 0.6708, 0.6016], ["Si", 0.8313, 0.17, 0.6009], ["C", 0.1661, 0.6691, 0.588], ["C", 0.3315, 0.0019, 0.588], ["C", 0.1631, 0.168, 0.5887], ["C", 0.334, 0.5015, 0.5872], ["C", 0.4989, 0.8355, 0.5888], ["C", 0.4987, 0.335, 0.5879], ["C", 0.6654, 0.6703, 0.5886], ["C", 0.8316, 0.003, 0.587], ["C", 0.6604, 0.1666, 0.5902], ["C", 0.8334, 0.5021, 0.5885], ["C", 0.9992, 0.839, 0.5888], ["C", 0.9999, 0.3362, 0.5882], ["Si", 0.1663, 0.6669, 0.5466], ["Si", 0.3335, 0.0004, 0.5467], ["Si", 0.1655, 0.1666, 0.5469], ["Si", 0.3335, 0.5001, 0.5463], ["Si", 0.5001, 0.8341, 0.5469], ["Si", 0.5, 0.3336, 0.5467], ["Si", 0.6662, 0.6673, 0.5468], ["Si", 0.8332, 0.0003, 0.5463], ["Si", 0.6647, 0.1663, 0.5475], ["Si", 0.8333, 0.5001, 0.547], ["Si", 1.0, 0.8347, 0.5469], ["Si", 0.0001, 0.3339, 0.5467], ["C", 0.1667, 0.5, 0.5328], ["C", 0.3333, 0.8333, 0.5328], ["C", 0.1667, 1.0, 0.5328], ["C", 0.3333, 0.3333, 0.5328], ["C", 0.5, 0.6667, 0.5328], ["C", 0.5, 0.1667, 0.5328], ["C", 0.6667, 0.5, 0.5328], ["C", 0.8333, 0.8333, 0.5328], ["C", 0.6667, 1.0, 0.5328], ["C", 0.8333, 0.3333, 0.5328], ["C", 0.0, 0.6667, 0.5328], ["C", 0.0, 0.1667, 0.5328], ["Si", 0.1667, 0.5, 0.4912], ["Si", 0.3333, 0.8333, 0.4912], ["Si", 0.1667, 1.0, 0.4912], ["Si", 0.3333, 0.3333, 0.4912], ["Si", 0.5, 0.6667, 0.4912], ["Si", 0.5, 0.1667, 0.4912], ["Si", 0.6667, 0.5, 0.4912], ["Si", 0.8333, 0.8333, 0.4912], ["Si", 0.6667, 1.0, 0.4912], ["Si", 0.8333, 0.3333, 0.4912], ["Si", 0.0, 0.6667, 0.4912], ["Si", 0.0, 0.1667, 0.4912], ["C", 0.1667, 0.6667, 0.4774], ["C", 0.3333, 0.0, 0.4774], ["C", 0.1667, 0.1667, 0.4774], ["C", 0.3333, 0.5, 0.4774], ["C", 0.5, 0.8333, 0.4774], ["C", 0.5, 0.3333, 0.4774], ["C", 0.6667, 0.6667, 0.4774], ["C", 0.8333, 0.0, 0.4774], ["C", 0.6667, 0.1667, 0.4774], ["C", 0.8333, 0.5, 0.4774], ["C", 0.0, 0.8333, 0.4774], ["C", 0.0, 0.3333, 0.4774], ["Si", 0.1667, 0.6667, 0.4359], ["Si", 0.3333, 0.0, 0.4359], ["Si", 0.1667, 0.1667, 0.4359], ["Si", 0.3333, 0.5, 0.4359], ["Si", 0.5, 0.8333, 0.4359], ["Si", 0.5, 0.3333, 0.4359], ["Si", 0.6667, 0.6667, 0.4359], ["Si", 0.8333, 0.0, 0.4359], ["Si", 0.6667, 0.1667, 0.4359], ["Si", 0.8333, 0.5, 0.4359], ["Si", 0.0, 0.8333, 0.4359], ["Si", 0.0, 0.3333, 0.4359], ["C", 1.0, 0.5, 0.4222], ["C", 0.1667, 0.8333, 0.4222], ["C", 0.0, 0.0, 0.4222], ["C", 0.1667, 0.3333, 0.4222], ["C", 0.3333, 0.6667, 0.4222], ["C", 0.3333, 0.1667, 0.4222], ["C", 0.5, 0.5, 0.4222], ["C", 0.6667, 0.8333, 0.4222], ["C", 0.5, 1.0, 0.4222], ["C", 0.6667, 0.3333, 0.4222], ["C", 0.8333, 0.6667, 0.4222], ["C", 0.8333, 0.1667, 0.4222], ["Si", 1.0, 0.5, 0.3806], ["Si", 0.1667, 0.8333, 0.3806], ["Si", 0.0, 0.0, 0.3806], ["Si", 0.1667, 0.3333, 0.3806], ["Si", 0.3333, 0.6667, 0.3806], ["Si", 0.3333, 0.1667, 0.3806], ["Si", 0.5, 0.5, 0.3806], ["Si", 0.6667, 0.8333, 0.3806], ["Si", 0.5, 1.0, 0.3806], ["Si", 0.6667, 0.3333, 0.3806], ["Si", 0.8333, 0.6667, 0.3806], ["Si", 0.8333, 0.1667, 0.3806], ["C", 0.1667, 0.6667, 0.3668], ["C", 0.3333, 0.0, 0.3668], ["C", 0.1667, 0.1667, 0.3668], ["C", 0.3333, 0.5, 0.3668], ["C", 0.5, 0.8333, 0.3668], ["C", 0.5, 0.3333, 0.3668], ["C", 0.6667, 0.6667, 0.3668], ["C", 0.8333, 0.0, 0.3668], ["C", 0.6667, 0.1667, 0.3668], ["C", 0.8333, 0.5, 0.3668], ["C", 0.0, 0.8333, 0.3668], ["C", 0.0, 0.3333, 0.3668], ["H", 0.1667, 0.6667, 0.3433], ["H", 0.3333, 0.0, 0.3433], ["H", 0.1667, 0.1667, 0.3433], ["H", 0.3333, 0.5, 0.3433], ["H", 0.5, 0.8333, 0.3433], ["H", 0.5, 0.3333, 0.3433], ["H", 0.6667, 0.6667, 0.3433], ["H", 0.8333, 0.0, 0.3433], ["H", 0.6667, 0.1667, 0.3433], ["H", 0.8333, 0.5, 0.3433], ["H", 0.0, 0.8333, 0.3433], ["H", 0.0, 0.3333, 0.3433], ["Si", 0.9986, 0.5016, 0.0014], ["Si", 0.1659, 0.8372, 0.9995], ["Si", 0.0001, 0.0088, 0.0021], ["Si", 0.1657, 0.3385, 0.0008], ["Si", 0.3295, 0.6683, 0.0009], ["Si", 0.3331, 0.1692, 0.9997], ["Si", 0.4969, 0.5084, 0.997], ["Si", 0.6746, 0.8394, 0.9999], ["Si", 0.5019, 0.0035, 0.9985], ["Si", 0.6671, 0.3314, 0.998], ["Si", 0.832, 0.6662, 0.0003], ["Si", 0.8326, 0.1696, 0.0023], ["C", 0.1648, 0.6711, 0.0146], ["C", 0.3342, 0.0025, 0.0133], ["C", 0.1683, 0.1723, 0.0141], ["C", 0.3331, 0.5032, 0.0142], ["C", 0.5019, 0.8347, 0.0121], ["C", 0.501, 0.3395, 0.011], ["C", 0.6655, 0.6683, 0.013], ["C", 0.834, 0.0036, 0.0156], ["C", 0.6649, 0.1679, 0.0147], ["C", 0.8314, 0.4998, 0.0136], ["C", 0.9984, 0.8374, 0.0134], ["C", 0.9999, 0.336, 0.0152], ["Si", 0.1664, 0.6677, 0.0555], ["Si", 0.3339, 0.0005, 0.0548], ["Si", 0.1672, 0.1679, 0.0555], ["Si", 0.3338, 0.5004, 0.0553], ["Si", 0.5005, 0.8338, 0.0546], ["Si", 0.5005, 0.3349, 0.054], ["Si", 0.6658, 0.6664, 0.0548], ["Si", 0.8331, 0.0002, 0.0562], ["Si", 0.6659, 0.167, 0.0554], ["Si", 0.8326, 0.4993, 0.0551], ["Si", 0.9997, 0.8338, 0.0552], ["Si", 0.0001, 0.3339, 0.0559], ["C", 0.1667, 0.5, 0.069], ["C", 0.3333, 0.8333, 0.069], ["C", 0.1667, 1.0, 0.069], ["C", 0.3333, 0.3333, 0.069], ["C", 0.5, 0.6667, 0.069], ["C", 0.5, 0.1667, 0.069], ["C", 0.6667, 0.5, 0.069], ["C", 0.8333, 0.8333, 0.069], ["C", 0.6667, 1.0, 0.069], ["C", 0.8333, 0.3333, 0.069], ["C", 0.0, 0.6667, 0.069], ["C", 0.0, 0.1667, 0.069], ["Si", 0.1667, 0.5, 0.1106], ["Si", 0.3333, 0.8333, 0.1106], ["Si", 0.1667, 1.0, 0.1106], ["Si", 0.3333, 0.3333, 0.1106], ["Si", 0.5, 0.6667, 0.1106], ["Si", 0.5, 0.1667, 0.1106], ["Si", 0.6667, 0.5, 0.1106], ["Si", 0.8333, 0.8333, 0.1106], ["Si", 0.6667, 1.0, 0.1106], ["Si", 0.8333, 0.3333, 0.1106], ["Si", 0.0, 0.6667, 0.1106], ["Si", 0.0, 0.1667, 0.1106], ["C", 0.1667, 0.6667, 0.1244], ["C", 0.3333, 0.0, 0.1244], ["C", 0.1667, 0.1667, 0.1244], ["C", 0.3333, 0.5, 0.1244], ["C", 0.5, 0.8333, 0.1244], ["C", 0.5, 0.3333, 0.1244], ["C", 0.6667, 0.6667, 0.1244], ["C", 0.8333, 0.0, 0.1244], ["C", 0.6667, 0.1667, 0.1244], ["C", 0.8333, 0.5, 0.1244], ["C", 0.0, 0.8333, 0.1244], ["C", 0.0, 0.3333, 0.1244], ["Si", 0.1667, 0.6667, 0.1659], ["Si", 0.3333, 0.0, 0.1659], ["Si", 0.1667, 0.1667, 0.1659], ["Si", 0.3333, 0.5, 0.1659], ["Si", 0.5, 0.8333, 0.1659], ["Si", 0.5, 0.3333, 0.1659], ["Si", 0.6667, 0.6667, 0.1659], ["Si", 0.8333, 0.0, 0.1659], ["Si", 0.6667, 0.1667, 0.1659], ["Si", 0.8333, 0.5, 0.1659], ["Si", 0.0, 0.8333, 0.1659], ["Si", 0.0, 0.3333, 0.1659], ["C", 1.0, 0.5, 0.1796], ["C", 0.1667, 0.8333, 0.1796], ["C", 0.0, 0.0, 0.1796], ["C", 0.1667, 0.3333, 0.1796], ["C", 0.3333, 0.6667, 0.1796], ["C", 0.3333, 0.1667, 0.1796], ["C", 0.5, 0.5, 0.1796], ["C", 0.6667, 0.8333, 0.1796], ["C", 0.5, 1.0, 0.1796], ["C", 0.6667, 0.3333, 0.1796], ["C", 0.8333, 0.6667, 0.1796], ["C", 0.8333, 0.1667, 0.1796], ["Si", 1.0, 0.5, 0.2212], ["Si", 0.1667, 0.8333, 0.2212], ["Si", 0.0, 0.0, 0.2212], ["Si", 0.1667, 0.3333, 0.2212], ["Si", 0.3333, 0.6667, 0.2212], ["Si", 0.3333, 0.1667, 0.2212], ["Si", 0.5, 0.5, 0.2212], ["Si", 0.6667, 0.8333, 0.2212], ["Si", 0.5, 1.0, 0.2212], ["Si", 0.6667, 0.3333, 0.2212], ["Si", 0.8333, 0.6667, 0.2212], ["Si", 0.8333, 0.1667, 0.2212], ["C", 0.1667, 0.6667, 0.235], ["C", 0.3333, 0.0, 0.235], ["C", 0.1667, 0.1667, 0.235], ["C", 0.3333, 0.5, 0.235], ["C", 0.5, 0.8333, 0.235], ["C", 0.5, 0.3333, 0.235], ["C", 0.6667, 0.6667, 0.235], ["C", 0.8333, 0.0, 0.235], ["C", 0.6667, 0.1667, 0.235], ["C", 0.8333, 0.5, 0.235], ["C", 0.0, 0.8333, 0.235], ["C", 0.0, 0.3333, 0.235], ["H", 0.1667, 0.6667, 0.2585], ["H", 0.3333, 0.0, 0.2585], ["H", 0.1667, 0.1667, 0.2585], ["H", 0.3333, 0.5, 0.2585], ["H", 0.5, 0.8333, 0.2585], ["H", 0.5, 0.3333, 0.2585], ["H", 0.6667, 0.6667, 0.2585], ["H", 0.8333, 0.0, 0.2585], ["H", 0.6667, 0.1667, 0.2585], ["H", 0.8333, 0.5, 0.2585], ["H", 0.0, 0.8333, 0.2585], ["H", 0.0, 0.3333, 0.2585], ["O", 0.5095, 0.3985, 0.694], ["O", 0.3133, 0.9932, 0.9049], ["Si", 0.1014, 0.7944, 0.8544], ["O", 0.8284, 0.6543, 0.9649], ["O", 0.2995, 0.1189, 0.7359], ["Si", 0.768, 0.7137, 0.8488], ["O", 0.1639, 0.361, 0.9648], ["Si", 0.3925, 0.2521, 0.7577], ["O", 0.5682, 0.3098, 0.7533], ["O", 0.447, 0.5375, 0.8206], ["O", 0.7217, 0.9923, 0.8063], ["O", 0.3833, 0.4009, 0.7526], ["O", 0.34, 0.8169, 0.7458], ["O", 0.8321, 0.16, 0.6368], ["Si", 0.8238, 0.017, 0.6516], ["O", 0.1512, 0.5138, 0.9174], ["O", 0.6857, 0.869, 0.6383], ["O", 0.309, 0.0005, 0.6855], ["O", 0.8101, 0.0462, 0.6862], ["O", 0.9308, 0.7392, 0.8546], ["Zr", 0.3003, 0.0173, 0.8101], ["O", 0.0112, 0.4338, 0.856], ["Zr", 0.9765, 0.4892, 0.8959], ["O", 0.4031, 0.2233, 0.8627], ["O", 0.6472, 0.5558, 0.8604], ["O", 0.7207, 0.2169, 0.7833], ["Si", 0.8527, 0.9572, 0.9432], ["O", 0.6851, 0.6759, 0.6929], ["Si", 0.9556, 0.5392, 0.7202], ["Si", 0.0371, 0.3022, 0.8475], ["O", 0.0154, 0.2752, 0.8116], ["Zr", 0.5137, 0.753, 0.816], ["O", 0.7384, 0.7175, 0.8132], ["O", 0.4843, 0.831, 0.8569], ["O", 0.6658, 0.3584, 0.639], ["Si", 0.7046, 0.28, 0.7513], ["O", 0.5301, 0.7693, 0.7724], ["O", 0.2551, 0.7482, 0.6822], ["O", 0.4062, 0.6186, 0.7259], ["O", 0.0574, 0.7032, 0.7344], ["O", 0.3104, 0.1573, 0.9641], ["Zr", 0.4335, 0.4265, 0.8618], ["Zr", 0.3946, 0.8292, 0.8953], ["O", 0.1171, 0.2579, 0.7636], ["O", 0.5145, 0.0097, 0.9632], ["O", 0.936, 0.661, 0.7896], ["Zr", 0.174, 0.5319, 0.6648], ["O", 0.2112, 0.9118, 0.774], ["Si", 0.1585, 0.5022, 0.9521], ["Si", 0.6592, 0.1046, 0.8113], ["O", 0.486, 0.5324, 0.9612], ["O", 0.0013, 0.0323, 0.9653], ["Si", 0.3049, 0.8892, 0.6602], ["O", 0.9695, 0.0136, 0.6396], ["Si", 0.8397, 0.7376, 0.7838], ["Zr", 0.3502, 0.3311, 0.6631], ["O", 0.7411, 0.8404, 0.8612], ["Zr", 0.1338, 0.6932, 0.7812], ["O", 0.5842, 0.894, 0.7189], ["Zr", 0.1727, 0.0073, 0.938], ["Zr", 0.2397, 0.4373, 0.8005], ["Si", 0.279, 0.0916, 0.8817], ["O", 0.8191, 0.3017, 0.9072], ["Zr", 0.6911, 0.1596, 0.9378], ["O", 0.6845, 0.1716, 0.7238], ["O", 0.1795, 0.1278, 0.902], ["O", 0.5006, 0.4948, 0.6383], ["O", 0.1586, 0.8473, 0.9638], ["O", 0.9003, 0.6126, 0.9115], ["O", 0.3244, 0.1727, 0.6372], ["O", 0.2325, 0.3896, 0.6905], ["O", 0.1682, 0.7908, 0.8228], ["O", 0.8329, 0.1598, 0.9669], ["Si", 0.466, 0.778, 0.741], ["O", 0.8523, 0.5342, 0.6947], ["O", 0.8087, 0.0323, 0.9182], ["O", 0.1624, 0.7325, 0.8793], ["O", 0.7148, 0.8555, 0.9644], ["O", 0.1571, 0.518, 0.7662], ["O", 0.0133, 0.4978, 0.9656], ["O", 0.1894, 0.9786, 0.8539], ["O", 0.1877, 0.3568, 0.6378], ["O", 0.4629, 0.7162, 0.9183], ["O", 0.1711, 0.8422, 0.6373], ["O", 0.6722, 0.65, 0.9194], ["O", 0.5753, 0.0179, 0.9015], ["O", 0.4129, 0.4631, 0.9029], ["Si", 0.7311, 0.0482, 0.7164], ["Zr", 0.1974, 0.4161, 0.7327], ["O", 0.3297, 0.6556, 0.6368], ["O", 0.6746, 0.3129, 0.9628], ["O", 0.0642, 0.4807, 0.7087], ["O", 0.4814, 0.0141, 0.8083], ["O", 0.8412, 0.0704, 0.7426], ["Zr", 0.7087, 0.5306, 0.6661], ["Si", 0.5039, 0.5916, 0.9268], ["Si", 0.8283, 0.6836, 0.9302], ["O", 0.4547, 0.9675, 0.6402], ["O", 0.2159, 0.3658, 0.8462], ["O", 0.3463, 0.208, 0.7924], ["O", 0.7307, 0.6633, 0.7566], ["O", 0.8547, 0.431, 0.7466], ["O", 0.0161, 0.5015, 0.6384], ["Zr", 0.9245, 0.092, 0.7809], ["O", 0.9482, 0.1556, 0.8652], ["O", 0.7003, 0.1562, 0.8445], ["O", 0.9242, 0.864, 0.9266], ["Zr", 0.5791, 0.5678, 0.7255], ["Zr", 0.737, 0.024, 0.8733], ["Zr", 0.2423, 0.9101, 0.7246], ["O", 0.2988, 0.647, 0.9655], ["O", 0.8319, 0.6749, 0.637], ["O", 0.292, 0.6472, 0.8089], ["O", 0.9416, 0.9163, 0.7825]]}, "structure_after_r2scan": {"lattice_angstrom": [[9.228, 5.328, 0.0], [-9.228, 5.328, 0.0], [0.0, 0.0, 45.536]], "sites_fractional": [["Si", 0.0023, 0.499, 0.6021], ["Si", 0.1657, 0.8325, 0.6008], ["Si", 0.9965, 0.0002, 0.6023], ["Si", 0.1696, 0.334, 0.6018], ["Si", 0.3341, 0.6633, 0.6008], ["Si", 0.332, 0.1642, 0.6006], ["Si", 0.5018, 0.4988, 0.601], ["Si", 0.6681, 0.8351, 0.6016], ["Si", 0.4916, 0.9918, 0.6033], ["Si", 0.6663, 0.3333, 0.6025], ["Si", 0.8356, 0.667, 0.6011], ["Si", 0.8322, 0.165, 0.6013], ["C", 0.1671, 0.6658, 0.5878], ["C", 0.3324, 0.9986, 0.5875], ["C", 0.1646, 0.1651, 0.5884], ["C", 0.3352, 0.4984, 0.5873], ["C", 0.5001, 0.8317, 0.5884], ["C", 0.5001, 0.3318, 0.5875], ["C", 0.6674, 0.6673, 0.5884], ["C", 0.8327, 0.9998, 0.5869], ["C", 0.6624, 0.1627, 0.59], ["C", 0.8351, 0.4988, 0.5882], ["C", 0.0003, 0.8353, 0.5883], ["C", 0.0005, 0.3319, 0.5885], ["Si", 0.1664, 0.6663, 0.5465], ["Si", 0.3336, 0.9999, 0.5464], ["Si", 0.1657, 0.1662, 0.5467], ["Si", 0.3337, 0.4995, 0.5463], ["Si", 0.5002, 0.8333, 0.5467], ["Si", 0.5001, 0.3331, 0.5465], ["Si", 0.6665, 0.6668, 0.5467], ["Si", 0.8333, 0.9999, 0.5462], ["Si", 0.6651, 0.1655, 0.5473], ["Si", 0.8339, 0.4996, 0.5468], ["Si", 0.0001, 0.8341, 0.5466], ["Si", 0.0001, 0.333, 0.5468], ["C", 0.1667, 0.5, 0.5328], ["C", 0.3333, 0.8333, 0.5328], ["C", 0.1667, 1.0, 0.5328], ["C", 0.3333, 0.3333, 0.5328], ["C", 0.5, 0.6667, 0.5328], ["C", 0.5, 0.1667, 0.5328], ["C", 0.6667, 0.5, 0.5328], ["C", 0.8333, 0.8333, 0.5328], ["C", 0.6667, 1.0, 0.5328], ["C", 0.8333, 0.3333, 0.5328], ["C", 0.0, 0.6667, 0.5328], ["C", 0.0, 0.1667, 0.5328], ["Si", 0.1667, 0.5, 0.4912], ["Si", 0.3333, 0.8333, 0.4912], ["Si", 0.1667, 1.0, 0.4912], ["Si", 0.3333, 0.3333, 0.4912], ["Si", 0.5, 0.6667, 0.4912], ["Si", 0.5, 0.1667, 0.4912], ["Si", 0.6667, 0.5, 0.4912], ["Si", 0.8333, 0.8333, 0.4912], ["Si", 0.6667, 1.0, 0.4912], ["Si", 0.8333, 0.3333, 0.4912], ["Si", 0.0, 0.6667, 0.4912], ["Si", 0.0, 0.1667, 0.4912], ["C", 0.1667, 0.6667, 0.4774], ["C", 0.3333, 0.0, 0.4774], ["C", 0.1667, 0.1667, 0.4774], ["C", 0.3333, 0.5, 0.4774], ["C", 0.5, 0.8333, 0.4774], ["C", 0.5, 0.3333, 0.4774], ["C", 0.6667, 0.6667, 0.4774], ["C", 0.8333, 0.0, 0.4774], ["C", 0.6667, 0.1667, 0.4774], ["C", 0.8333, 0.5, 0.4774], ["C", 0.0, 0.8333, 0.4774], ["C", 0.0, 0.3333, 0.4774], ["Si", 0.1667, 0.6667, 0.4359], ["Si", 0.3333, 0.0, 0.4359], ["Si", 0.1667, 0.1667, 0.4359], ["Si", 0.3333, 0.5, 0.4359], ["Si", 0.5, 0.8333, 0.4359], ["Si", 0.5, 0.3333, 0.4359], ["Si", 0.6667, 0.6667, 0.4359], ["Si", 0.8333, 0.0, 0.4359], ["Si", 0.6667, 0.1667, 0.4359], ["Si", 0.8333, 0.5, 0.4359], ["Si", 0.0, 0.8333, 0.4359], ["Si", 0.0, 0.3333, 0.4359], ["C", 1.0, 0.5, 0.4222], ["C", 0.1667, 0.8333, 0.4222], ["C", 0.0, 0.0, 0.4222], ["C", 0.1667, 0.3333, 0.4222], ["C", 0.3333, 0.6667, 0.4222], ["C", 0.3333, 0.1667, 0.4222], ["C", 0.5, 0.5, 0.4222], ["C", 0.6667, 0.8333, 0.4222], ["C", 0.5, 1.0, 0.4222], ["C", 0.6667, 0.3333, 0.4222], ["C", 0.8333, 0.6667, 0.4222], ["C", 0.8333, 0.1667, 0.4222], ["Si", 1.0, 0.5, 0.3806], ["Si", 0.1667, 0.8333, 0.3806], ["Si", 0.0, 0.0, 0.3806], ["Si", 0.1667, 0.3333, 0.3806], ["Si", 0.3333, 0.6667, 0.3806], ["Si", 0.3333, 0.1667, 0.3806], ["Si", 0.5, 0.5, 0.3806], ["Si", 0.6667, 0.8333, 0.3806], ["Si", 0.5, 1.0, 0.3806], ["Si", 0.6667, 0.3333, 0.3806], ["Si", 0.8333, 0.6667, 0.3806], ["Si", 0.8333, 0.1667, 0.3806], ["C", 0.1667, 0.6667, 0.3668], ["C", 0.3333, 0.0, 0.3668], ["C", 0.1667, 0.1667, 0.3668], ["C", 0.3333, 0.5, 0.3668], ["C", 0.5, 0.8333, 0.3668], ["C", 0.5, 0.3333, 0.3668], ["C", 0.6667, 0.6667, 0.3668], ["C", 0.8333, 0.0, 0.3668], ["C", 0.6667, 0.1667, 0.3668], ["C", 0.8333, 0.5, 0.3668], ["C", 0.0, 0.8333, 0.3668], ["C", 0.0, 0.3333, 0.3668], ["H", 0.1667, 0.6667, 0.3433], ["H", 0.3333, 0.0, 0.3433], ["H", 0.1667, 0.1667, 0.3433], ["H", 0.3333, 0.5, 0.3433], ["H", 0.5, 0.8333, 0.3433], ["H", 0.5, 0.3333, 0.3433], ["H", 0.6667, 0.6667, 0.3433], ["H", 0.8333, 0.0, 0.3433], ["H", 0.6667, 0.1667, 0.3433], ["H", 0.8333, 0.5, 0.3433], ["H", 0.0, 0.8333, 0.3433], ["H", 0.0, 0.3333, 0.3433], ["Si", 0.9981, 0.4995, 0.0014], ["Si", 0.1653, 0.8346, 0.9996], ["Si", 0.999, 0.0058, 0.0024], ["Si", 0.1652, 0.3368, 0.0007], ["Si", 0.3297, 0.6667, 0.0011], ["Si", 0.3321, 0.1671, 0.9997], ["Si", 0.497, 0.505, 0.998], ["Si", 0.673, 0.8353, 0.0006], ["Si", 0.5005, 0.0001, 0.9988], ["Si", 0.666, 0.3289, 0.998], ["Si", 0.8311, 0.6631, 0.0004], ["Si", 0.832, 0.1671, 0.0022], ["C", 0.1645, 0.6691, 0.0145], ["C", 0.3335, 0.0006, 0.0132], ["C", 0.1675, 0.1704, 0.0139], ["C", 0.3328, 0.5013, 0.0142], ["C", 0.5014, 0.8326, 0.0123], ["C", 0.5002, 0.3366, 0.0111], ["C", 0.6655, 0.6655, 0.0134], ["C", 0.8331, 0.0014, 0.0155], ["C", 0.6643, 0.1656, 0.0145], ["C", 0.8309, 0.4974, 0.0135], ["C", 0.9977, 0.8348, 0.0132], ["C", 0.999, 0.3337, 0.015], ["Si", 0.1662, 0.6674, 0.0555], ["Si", 0.3337, 0.0001, 0.0548], ["Si", 0.167, 0.1677, 0.0555], ["Si", 0.3335, 0.5, 0.0554], ["Si", 0.5004, 0.8332, 0.0548], ["Si", 0.5003, 0.3341, 0.0542], ["Si", 0.6659, 0.6659, 0.0551], ["Si", 0.833, 1.0, 0.0562], ["Si", 0.6658, 0.1666, 0.0553], ["Si", 0.8325, 0.4987, 0.0551], ["Si", 0.9995, 0.8333, 0.0552], ["Si", 0.9998, 0.3334, 0.0558], ["C", 0.1667, 0.5, 0.069], ["C", 0.3333, 0.8333, 0.069], ["C", 0.1667, 1.0, 0.069], ["C", 0.3333, 0.3333, 0.069], ["C", 0.5, 0.6667, 0.069], ["C", 0.5, 0.1667, 0.069], ["C", 0.6667, 0.5, 0.069], ["C", 0.8333, 0.8333, 0.069], ["C", 0.6667, 1.0, 0.069], ["C", 0.8333, 0.3333, 0.069], ["C", 0.0, 0.6667, 0.069], ["C", 0.0, 0.1667, 0.069], ["Si", 0.1667, 0.5, 0.1106], ["Si", 0.3333, 0.8333, 0.1106], ["Si", 0.1667, 1.0, 0.1106], ["Si", 0.3333, 0.3333, 0.1106], ["Si", 0.5, 0.6667, 0.1106], ["Si", 0.5, 0.1667, 0.1106], ["Si", 0.6667, 0.5, 0.1106], ["Si", 0.8333, 0.8333, 0.1106], ["Si", 0.6667, 1.0, 0.1106], ["Si", 0.8333, 0.3333, 0.1106], ["Si", 0.0, 0.6667, 0.1106], ["Si", 0.0, 0.1667, 0.1106], ["C", 0.1667, 0.6667, 0.1244], ["C", 0.3333, 0.0, 0.1244], ["C", 0.1667, 0.1667, 0.1244], ["C", 0.3333, 0.5, 0.1244], ["C", 0.5, 0.8333, 0.1244], ["C", 0.5, 0.3333, 0.1244], ["C", 0.6667, 0.6667, 0.1244], ["C", 0.8333, 0.0, 0.1244], ["C", 0.6667, 0.1667, 0.1244], ["C", 0.8333, 0.5, 0.1244], ["C", 0.0, 0.8333, 0.1244], ["C", 0.0, 0.3333, 0.1244], ["Si", 0.1667, 0.6667, 0.1659], ["Si", 0.3333, 0.0, 0.1659], ["Si", 0.1667, 0.1667, 0.1659], ["Si", 0.3333, 0.5, 0.1659], ["Si", 0.5, 0.8333, 0.1659], ["Si", 0.5, 0.3333, 0.1659], ["Si", 0.6667, 0.6667, 0.1659], ["Si", 0.8333, 0.0, 0.1659], ["Si", 0.6667, 0.1667, 0.1659], ["Si", 0.8333, 0.5, 0.1659], ["Si", 0.0, 0.8333, 0.1659], ["Si", 0.0, 0.3333, 0.1659], ["C", 1.0, 0.5, 0.1796], ["C", 0.1667, 0.8333, 0.1796], ["C", 0.0, 0.0, 0.1796], ["C", 0.1667, 0.3333, 0.1796], ["C", 0.3333, 0.6667, 0.1796], ["C", 0.3333, 0.1667, 0.1796], ["C", 0.5, 0.5, 0.1796], ["C", 0.6667, 0.8333, 0.1796], ["C", 0.5, 1.0, 0.1796], ["C", 0.6667, 0.3333, 0.1796], ["C", 0.8333, 0.6667, 0.1796], ["C", 0.8333, 0.1667, 0.1796], ["Si", 1.0, 0.5, 0.2212], ["Si", 0.1667, 0.8333, 0.2212], ["Si", 0.0, 0.0, 0.2212], ["Si", 0.1667, 0.3333, 0.2212], ["Si", 0.3333, 0.6667, 0.2212], ["Si", 0.3333, 0.1667, 0.2212], ["Si", 0.5, 0.5, 0.2212], ["Si", 0.6667, 0.8333, 0.2212], ["Si", 0.5, 1.0, 0.2212], ["Si", 0.6667, 0.3333, 0.2212], ["Si", 0.8333, 0.6667, 0.2212], ["Si", 0.8333, 0.1667, 0.2212], ["C", 0.1667, 0.6667, 0.235], ["C", 0.3333, 0.0, 0.235], ["C", 0.1667, 0.1667, 0.235], ["C", 0.3333, 0.5, 0.235], ["C", 0.5, 0.8333, 0.235], ["C", 0.5, 0.3333, 0.235], ["C", 0.6667, 0.6667, 0.235], ["C", 0.8333, 0.0, 0.235], ["C", 0.6667, 0.1667, 0.235], ["C", 0.8333, 0.5, 0.235], ["C", 0.0, 0.8333, 0.235], ["C", 0.0, 0.3333, 0.235], ["H", 0.1667, 0.6667, 0.2585], ["H", 0.3333, 0.0, 0.2585], ["H", 0.1667, 0.1667, 0.2585], ["H", 0.3333, 0.5, 0.2585], ["H", 0.5, 0.8333, 0.2585], ["H", 0.5, 0.3333, 0.2585], ["H", 0.6667, 0.6667, 0.2585], ["H", 0.8333, 0.0, 0.2585], ["H", 0.6667, 0.1667, 0.2585], ["H", 0.8333, 0.5, 0.2585], ["H", 0.0, 0.8333, 0.2585], ["H", 0.0, 0.3333, 0.2585], ["O", 0.532, 0.3821, 0.691], ["O", 0.3064, 0.9737, 0.9069], ["Si", 0.0929, 0.791, 0.8544], ["O", 0.8269, 0.6467, 0.965], ["O", 0.2942, 0.0746, 0.7359], ["Si", 0.7561, 0.6984, 0.8472], ["O", 0.1638, 0.3598, 0.9645], ["Si", 0.4055, 0.2154, 0.7538], ["O", 0.578, 0.2749, 0.7463], ["O", 0.4309, 0.5191, 0.8245], ["O", 0.7609, 0.9985, 0.7967], ["O", 0.3973, 0.3605, 0.7451], ["O", 0.4247, 0.8572, 0.7329], ["O", 0.8326, 0.1489, 0.6374], ["Si", 0.8271, 0.0046, 0.6511], ["O", 0.1576, 0.5213, 0.9176], ["O", 0.687, 0.8601, 0.6377], ["O", 0.3138, 0.9916, 0.6842], ["O", 0.8177, 0.02, 0.6863], ["O", 0.9266, 0.7568, 0.8559], ["Zr", 0.3213, 0.9821, 0.8082], ["O", 0.0139, 0.3969, 0.8591], ["Zr", 0.9761, 0.4783, 0.8958], ["O", 0.4228, 0.2144, 0.8675], ["O", 0.648, 0.5401, 0.8605], ["O", 0.7124, 0.2087, 0.7852], ["Si", 0.8487, 0.9452, 0.9439], ["O", 0.6991, 0.6574, 0.6915], ["Si", 0.971, 0.5122, 0.7203], ["Si", 0.0331, 0.2599, 0.8514], ["O", 0.0128, 0.242, 0.8149], ["Zr", 0.4777, 0.7299, 0.8218], ["O", 0.7388, 0.6917, 0.8118], ["O", 0.4469, 0.8084, 0.861], ["O", 0.6691, 0.3473, 0.638], ["Si", 0.7158, 0.2517, 0.7507], ["O", 0.5008, 0.7475, 0.7788], ["O", 0.2519, 0.7383, 0.6814], ["O", 0.4332, 0.6099, 0.7297], ["O", 0.0773, 0.6711, 0.736], ["O", 0.3097, 0.1549, 0.9639], ["Zr", 0.4344, 0.4077, 0.8648], ["Zr", 0.3788, 0.8134, 0.9004], ["O", 0.1653, 0.2597, 0.7717], ["O", 0.5099, 0.0021, 0.9632], ["O", 0.9206, 0.6167, 0.7895], ["Zr", 0.1784, 0.5177, 0.6639], ["O", 0.2518, 0.8629, 0.7729], ["Si", 0.1597, 0.5021, 0.9524], ["Si", 0.6783, 0.0816, 0.8087], ["O", 0.4878, 0.5254, 0.9621], ["O", 0.9985, 0.0264, 0.9652], ["Si", 0.3056, 0.8811, 0.6588], ["O", 0.9724, 0.0045, 0.6386], ["Si", 0.8396, 0.7086, 0.7834], ["Zr", 0.3667, 0.3257, 0.6625], ["O", 0.6942, 0.8084, 0.8555], ["Zr", 0.1181, 0.6535, 0.783], ["O", 0.6718, 0.8675, 0.7323], ["Zr", 0.168, 0.0029, 0.9391], ["Zr", 0.2245, 0.4123, 0.8054], ["Si", 0.2866, 0.078, 0.8827], ["O", 0.8187, 0.2908, 0.9073], ["Zr", 0.6859, 0.1534, 0.9386], ["O", 0.7067, 0.1314, 0.7274], ["O", 0.1816, 0.114, 0.9013], ["O", 0.5058, 0.4905, 0.6376], ["O", 0.1581, 0.8419, 0.9636], ["O", 0.8927, 0.5975, 0.9111], ["O", 0.3268, 0.1655, 0.6364], ["O", 0.2623, 0.392, 0.6915], ["O", 0.1434, 0.7771, 0.8217], ["O", 0.8305, 0.1554, 0.9666], ["Si", 0.5059, 0.7746, 0.744], ["O", 0.8725, 0.5178, 0.6948], ["O", 0.8023, 0.0171, 0.919], ["O", 0.1421, 0.7147, 0.8785], ["O", 0.7118, 0.8457, 0.965], ["O", 0.172, 0.5004, 0.7669], ["O", 0.0136, 0.4963, 0.9654], ["O", 0.2086, 0.9724, 0.8536], ["O", 0.1905, 0.3501, 0.6381], ["O", 0.4684, 0.7096, 0.9197], ["O", 0.1709, 0.8352, 0.6366], ["O", 0.6712, 0.64, 0.9191], ["O", 0.5681, 0.0046, 0.9024], ["O", 0.4106, 0.4524, 0.9049], ["Si", 0.7787, 0.0304, 0.7199], ["Zr", 0.2243, 0.403, 0.7343], ["O", 0.3299, 0.6509, 0.6365], ["O", 0.6702, 0.308, 0.9626], ["O", 0.0801, 0.456, 0.7087], ["O", 0.4997, 0.9665, 0.8093], ["O", 0.9285, 0.1041, 0.739], ["Zr", 0.731, 0.5176, 0.6654], ["Si", 0.505, 0.5831, 0.9282], ["Si", 0.8268, 0.673, 0.9304], ["O", 0.4551, 0.959, 0.639], ["O", 0.211, 0.3216, 0.8499], ["O", 0.3775, 0.1692, 0.7891], ["O", 0.7342, 0.6385, 0.7557], ["O", 0.868, 0.4008, 0.746], ["O", 0.0199, 0.4953, 0.6383], ["Zr", 0.9619, 0.0748, 0.7805], ["O", 0.9386, 0.1102, 0.8676], ["O", 0.7117, 0.1196, 0.8428], ["O", 0.9208, 0.8538, 0.9267], ["Zr", 0.5913, 0.5444, 0.7236], ["Zr", 0.7242, 0.9981, 0.8757], ["Zr", 0.2609, 0.8779, 0.7214], ["O", 0.3, 0.6468, 0.9655], ["O", 0.8396, 0.6676, 0.6365], ["O", 0.2589, 0.6173, 0.8147], ["O", 0.9566, 0.8852, 0.781]]}, "definitions": "The barrier for holes is the channel's valence edge less the insulator's, and that for electrons is the insulator's conduction edge less the channel's. By our own rule, the glass's valence edge passes over one filled level for every 20 anions, which in oxides usually puts it 0.2 to 0.7 eV under the highest, and with nitrogen can put it further. Its conduction edge passes over up to as many empty levels that are spread over fewer than ten atoms.", "run_times": ["r²SCAN and HSE06 on the channel's crystal (8 atoms): 8 s on 16 vCPUs (Intel Xeon).", "melt, quench and vibrations of the glass with PET-MAD, 6 runs (108 atoms): 3,154 to 3,234 s each on 4 vCPUs (AMD EPYC).", "r²SCAN relaxation of the glass in the DFT code, 6 runs (108 atoms): 109 to 678 s each on 16 vCPUs (AMD EPYC, Intel Xeon).", "levels of the glass in the DFT code, once with HSE06 and twice with dielectric-dependent PBE0, 6 runs (108 atoms): 219 to 726 s each on 16 vCPUs (AMD EPYC, Intel Xeon).", "melt and quench of the insulator on the channel with PET-MAD, 10 runs (282 atoms): 818 to 1,541 s each on 16 vCPUs (AMD EPYC, Intel Xeon).", "r²SCAN relaxation of the stack in the DFT code, 10 runs (378 atoms): 175 to 393 s each on 16 vCPUs (AMD EPYC, Intel Xeon)."]}